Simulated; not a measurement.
{"formula": "K2IrBr6", "space_group": "Fm-3m", "property": "Mössbauer parameters", "of": {"nucleus": "193Ir"}, "method": {"name": "r²SCAN+rVV10", "program": "dft", "known_error": "In our tests its isomer shifts missed 7 measured ones by 0.12 mm/s on average, of a range of 2.5, but none was in an alloy."}, "notes": ["The parameters are for atoms at rest. They are calculated with harder PAW data than usual. Velocities are for the γ ray of 73 keV.", "The hyperfine field rests on the calculated magnetic order, leaves out its orbital and dipolar parts, which can be as large, and isn't given as a value. It has hardly been tested at this nucleus, and may be several times off.", "The isomer shift is against Ir metal, from the density at the nucleus by a straight line that is fitted to the measured shifts of 7 sites. So few sites make the known error itself unsure, and five of them are complex ions, which we calculated in salts of our own choice.", "The values leave out spin–orbit coupling.", "The remaining notes are on the crystal's structure and ground state.", "Without a U, r²SCAN+rVV10 can turn an insulating oxide or halide with moments into a metal.", "The magnetic orders were compared without spin–orbit coupling, which is strong on Ir, and can change which is lowest.", "r²SCAN+rVV10 can give a metal moments that are too large, or that the real one lacks, and can choose the wrong order."], "caution": "The crystal's structure or ground state is in some doubt; see the notes after the results.", "structure": {"cell": {"a": 10.167}, "sites": [["K", "8c", 0.25, 0.25, 0.25], ["Ir", "4a", 0, 0, 0], ["Br", "24e", 0.2432, 0, 0]], "relaxed_in": "r²SCAN+rVV10", "starting_structure": "a calculated one from the Materials Cloud three-dimensional crystals database, as copied in the data set Massive Atomic Diversity"}, "values": {"sites": {"Ir": {"isomer_shift_mm_per_s": -1.2, "quadrupole_splitting_mm_per_s": 0, "contact_hyperfine_field_T": null}}}, "ground_state": {"method": "r²SCAN+rVV10", "program": "dft", "energy_above_hull_meV_per_atom": 8, "magnetic_order": "ferromagnetic"}, "notes_on_the_results": {"notes": ["At Ir the calculation gives a contact hyperfine field of −13.5 T, counted as positive along the crystal's net spin moment.", "By Löwdin's projections, Ir's d orbitals hold 7.60 electrons. These counts move charge from anions to cations, so they compare only between sites with like neighbours, and to about 0.03 electron.", "The remaining notes are on the crystal's structure and ground state.", "The crystal lies 8 meV per atom above another structure of this formula, one built by analogy with a form of K₂SnBr₆, in space group P4/mnc.", "The Ir ions lie on a symmetry axis and, by a rough count from the net moment, may have their d level partly filled. Uniform strains that split it led to no clearly lower state, but no run started from a Jahn–Teller distortion that alternates from ion to ion. So r²SCAN+rVV10 could have missed a gap that needs such a distortion, or an order of the orbitals or charges.", "Spin–orbit coupling takes the ground state's largest spin moment from 0.51 to 0.19 μB."]}, "run_times": {"this_property": ["r²SCAN+rVV10 single point with electric field gradients, 2 runs (9 atoms, spin-polarised, 800 eV cutoff): 55 s (9×9×9 k-mesh) and 91 s (12×12×12 k-mesh) on 16 vCPUs (AMD EPYC).", "r²SCAN+rVV10 single point (9 atoms, 8×8×8 k-mesh, spin-polarised): 14 s on 16 vCPUs (AMD EPYC).", "Together these used 43 vCPU-minutes."]}}